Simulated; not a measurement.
{"formula": "NaAgAu2Br6", "space_group": "P1", "property": "relaxed structure and formation energy", "method": {"name": "r²SCAN+rVV10", "program": "dft"}, "notes": ["The values with spin–orbit coupling rest on a further run, with no atom moved. All the others leave it out.", "The hull is built from a list of measured and predicted phases of these elements, in the same method. Most of those were relaxed by a learned potential and then loosely by DFT, which in a few left the potential's cell as it was.", "In our tests the cohesive energies of 22 transition metals missed by 0.4 eV per atom on average, and a compound carries its elements' errors in proportion.", "A label such as Au1 counts that element's sites, in the structure's order.", "The formation energy is relative to bcc Na, fcc Ag, fcc Au and solid Br₂.", "Our list of phases has no other structure of this formula, so none was compared.", "r²SCAN+rVV10 puts Cu's and Ag's filled d levels too high, so such a compound's gap is typically 1 to 2 eV too narrow, and can close."], "caution": "Some of these results are doubtful; see the notes after them.", "structure": {"cell": {"a": 6.574, "b": 7.482, "c": 7.863, "alpha": 56.12, "beta": 89, "gamma": 67.43}, "sites": [["Na", "1a", 0, 0, 0], ["Ag", "1a", 0.5039, 0.9237, 0.7375], ["Au", "1a", 0.1242, 0.5364, 0.7289], ["Au", "1a", 0.5188, 0.9263, 0.3907], ["Br", "1a", -0.0744, 0.3981, 0.013], ["Br", "1a", 0.0064, 0.3722, 0.5698], ["Br", "1a", 0.2753, 0.671, -0.0986], ["Br", "1a", 0.3259, 0.6787, 0.4384], ["Br", "1a", 0.5756, 0.9896, 0.0201], ["Br", "1a", 0.6997, 1.1377, 0.4334]], "relaxed_in": "r²SCAN+rVV10", "before_relaxation": {"source": "a calculated one from the Alexandria database", "space_group": "P1", "cell": {"a": 7.254, "b": 7.39, "c": 7.637, "alpha": 61.21, "beta": 85.4, "gamma": 69.02}, "sites": [["Na", "1a", 0, 0, 0], ["Ag", "1a", 0.6634, 0.7338, 0.9481], ["Au", "1a", 0.2289, 0.4591, 0.859], ["Au", "1a", 0.6384, 0.8118, 0.5534], ["Br", "1a", 0.0114, 0.3262, 0.1297], ["Br", "1a", 0.1188, 0.3244, 0.6588], ["Br", "1a", 0.3534, 0.5967, 0.0527], ["Br", "1a", 0.4357, 0.5936, 0.5747], ["Br", "1a", 0.637, 0.947, 0.1526], ["Br", "1a", 0.83, 0.9969, 0.6211]]}}, "values": {"formation_energy_eV_per_atom": -0.493, "energy_above_hull_meV_per_atom": 71, "cohesive_energy_eV_per_atom": 2.58, "band_gap_eV": 0.18, "gap_is_direct": false, "least_direct_gap_eV": 0.39, "density_g_per_cm3": 5.82, "volume_Å3_per_atom": 28.66, "magnetic_order": "none", "formation_energy_with_spin_orbit_eV_per_atom": -0.486, "band_gap_with_spin_orbit_eV": 0.17, "least_direct_gap_with_spin_orbit_eV": 0.38, "dimensions_of_bonding": 3, "is_polar": true, "nearest_neighbours_Å": {"Au–Br": 2.47, "Ag–Br": 2.62, "Na–Br": 2.82}, "neighbours": {"Na": "5 Br at 2.82 to 3.05 Å [NaBr₅ square pyramid; 1 more Br at 3.76 Å]", "Ag": "5 Br (3 at 2.62 to 2.67 and 2 at 3.19 to 3.24 Å) and 1 Au at 2.72 Å", "Au1": "5 Br (4 at 2.47 to 2.52 and 1 at 3.36 Å) [AuBr₄ square, angles 86 to 94°; 1 more Br at 3.52 Å]", "Au2": "3 Br (1 at 2.47, 1 at 2.49 and 1 at 2.72 Å) and 1 Ag at 2.72 Å [AuBr₃, flat, with angles of 88, 106 and 166°]", "Br1 and Br2": "1 Au at 2.47 to 2.48 Å, 1 Na at 2.89 to 2.96 Å and 1 Ag at 3.19 to 3.24 Å", "Br3": "1 Au at 2.49 Å, 1 Ag at 2.62 Å and 1 Na at 2.93 Å", "Br4": "2 Au at 2.49 and 2.52 Å (122° apart) and 1 Na at 3.05 Å", "Br5": "1 Ag at 2.62 Å, 2 Au at 2.72 and 3.36 Å and 1 Na at 2.82 Å", "Br6": "1 Au at 2.47 Å and 1 Ag at 2.67 Å (Au–Br–Ag 64°)"}, "shortest_distances_of_other_pairs_Å": {"Au–Au": 3.77, "Na–Au": 3.77, "Na–Ag": 3.9}, "lowest_mixture_of_other_formulas": [{"formula": "AgAuBr4", "space_group": "C2/c", "share_of_atoms": 0.6, "formation_energy_eV_per_atom": -0.293, "structure_is_by_analogy": true}, {"formula": "NaAuBr4", "space_group": "P2_1/c", "share_of_atoms": 0.2, "formation_energy_eV_per_atom": -0.743, "structure_is_from": "OQMD"}, {"formula": "NaBr", "space_group": "Fm-3m", "share_of_atoms": 0.133, "formation_energy_eV_per_atom": -1.8, "structure_is_from": "the Materials Project"}, {"formula": "Au", "share_of_atoms": 0.067}], "energy_above_that_mixture_meV_per_atom": 71}, "notes_on_the_results": {"notes": ["DFT reaches this structure both by itself and after a learned potential has taken the relaxation's first steps. No distortion of lower symmetry was looked for, except any that an order of spins or orbitals brings, so the crystal may be unstable against one.", "With a gap as narrow as this crystal's, r²SCAN+rVV10 can put the wrong valley lowest, as it does in Ge.", "The crystal's relaxation moved far from the starting structure.", "Through its 5 Br, Na shares edges with 1 Ag and 1 Au, and corners with 2 Ag and 5 Au. Through its 5 Br, Ag shares edges with 1 Na and 1 Au, and corners with 2 Na and 4 Au. Through its 5 Br, Au1 shares edges with 1 Na and 1 Ag, and corners with 3 Na, 2 Ag and 2 Au (Au–Br–Au 93 to 122°). Through its 3 Br, Au2 shares corners with 2 Na, 2 Ag and 2 Au (Au–Br–Au 93 to 122°).", "No lower state came from starting with parallel or opposed spins.", "The band gap is indirect, from the zone-boundary point k = (0.5, 0.5, 0) to the zone-boundary point k = (0.5, 0, −0.5). The least direct gap lies at the zone-boundary point k = (0.5, 0.5, 0). Here k is in the reciprocal axes of the conventional cell.", "Spin–orbit coupling changes the gap by at most a third, and on average narrows the direct gaps by under a third of the least one, so the bands are taken not to be inverted by it."], "on_the_method": {"known_error": "On compounds with a large volume per atom in our tests, it missed measured formation enthalpies by 0.06 eV per atom and volumes by 1.7% on average. Its competing phases and elements may have used any of our builds. Put on one zero, their energies agreed within 0.13 meV per atom in nine of ten, but about one magnetic run in fifty ended in another state."}}, "run_times": {"relaxation_and_ground_state": ["The learned potential PET-MAD, first guess at the structure, which DFT may not use (10 atoms): 18 s on 4 vCPUs (AMD EPYC).", "r²SCAN+rVV10 single point, 15 runs: from 5 s (10 atoms, 48 k-points, spin-polarised, light settings) to 29 s (20 atoms, 24 k-points, spin-polarised, light settings) on 16 vCPUs, summing to 3.6 min.", "r²SCAN+rVV10 single point, 5 runs (10 atoms, 48 k-points): from 14 s (light settings) to 28 s on 4 vCPUs (Intel Xeon), summing to 1.8 min.", "r²SCAN+rVV10 relaxation, 5 runs (10 atoms): from 4 s (36 k-points, 2 steps) to 49 s (80 k-points, 12 steps) on 16 vCPUs, summing to 1.9 min.", "r²SCAN+rVV10 single point with band energies, 4 runs (10 atoms, 80 k-points): from 14 s (bands at 30 k-points) to 27 s (bands at 247 k-points) on 16 vCPUs (Intel Xeon), summing to 76 s.", "r²SCAN+rVV10+SOC single point with band energies, 2 runs (10 atoms, 48 k-points): 20 s (bands at 13 k-points) and 40 s (with a search for the band edges over many further k-points) on 16 vCPUs (Intel Xeon).", "Together these used 2.2 vCPU-hours."]}}